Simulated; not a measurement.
{"formula": "C5H3N2S2", "space_group": "P2_1", "property": "magnetic ground state among collinear orders", "method": {"name": "r²SCAN+rVV10", "program": "dft", "known_error": "On insulators without a U in our tests, it told rightly whether a magnet has a net moment or is an antiferromagnet in 124 of 135, missed measured ordered moments by 0.4 μB on average, and gave an order to 9 of 22 that really have none. Its competing phases and elements may have used any of our builds. Put on one zero, their energies agreed within 0.13 meV per atom in nine of ten, but about one magnetic run in fifty ended in another state."}, "notes": ["The moments are spins alone, and a site's is that within a sphere whose radius is about 0.4 of its atom's shortest bond.", "A label such as N1 counts that element's sites, in the structure's order.", "A measured crystal that otherwise matches it is reported with a distortion to a lower symmetry, which the calculated one lacks."], "caution": "Some of these results are doubtful; see the notes after them.", "values": {"magnetic_order": "antiferromagnetic", "kind_of_order_is_decided_in_this_method": true, "net_moment_μB_per_formula_unit": 0.0, "site_moments_μB": {"N1": [0.22, -0.22], "S2": [0.04, -0.04], "S1": [0.04, -0.04]}, "list_of_orders": [{"order": "the ground state's order (spins opposed in all of the N1–N1 pairs at 3.46 Å, all at 5.79 Å, all at 7.41 Å and none at 7.46 Å)", "energy_meV_per_magnetic_atom": 0}, {"order": "spins opposed in all of the N1–N1 pairs at 3.46 Å, all at 5.79 Å, half at 7.41 Å and none at 7.46 Å", "energy_meV_per_magnetic_atom": 0.0}, {"order": "spins opposed in all of the N1–N1 pairs at 3.46 Å, all at 5.79 Å, none at 7.41 Å and none at 7.46 Å", "energy_meV_per_magnetic_atom": 0.1}, {"order": "spins opposed in all of the N1–N1 pairs at 3.46 Å, none at 5.79 Å, none at 7.41 Å and all at 7.46 Å", "energy_meV_per_magnetic_atom": 1.0}]}, "structure": {"cell": {"a": 3.464, "b": 14.319, "c": 5.787, "beta": 104.62}, "sites": [["C", "2a", 0.0175, 0.9663, 0.6016], ["C", "2a", 0.073, 0.8723, 0.661], ["C", "2a", 0.1139, 0.0305, 0.7866], ["C", "2a", 0.224, 0.8484, 0.9037], ["C", "2a", 0.2633, 0, 0.0202], ["H", "2a", 0.0737, 0.1043, 0.7493], ["H", "2a", 0.0969, 0.4882, 0.5817], ["H", "2a", 0.3391, 0.05, 0.1661], ["N", "2a", 0.1094, 0.692, 0.6696], ["N", "2a", 0.3206, 0.9097, 0.0809], ["S", "2a", 0.02, 0.2772, 0.5273], ["S", "2a", 0.2666, 0.7277, 0.9477]], "relaxed_in": "r²SCAN+rVV10", "starting_structure": "a measured one from the Crystallography Open Database"}, "ground_state": {"method": "r²SCAN+rVV10", "program": "dft", "energy_above_hull_meV_per_atom": 342}, "notes_on_the_results": {"notes": ["By their coarse meshes of k-points, the list's energies can be several meV off.", "Its volume ends 7% smaller than in the measured structure from which it began. The calculation leaves out thermal and zero-point expansion.", "The crystal's relaxation began in space group P2_1 with 48 atoms in the primitive cell, and ended within 0.03 Å of a smaller cell in that group.", "Spins are opposed in all of the N1–N1 pairs at 3.46 Å. The spins form (101) layers 1.1 to 1.5 Å apart, two up and two down.", "This is the lowest state found from 20 collinear starts. The list's distances and energies, per magnetic atom, are from rougher runs with fewer k-points, on the structure relaxed from parallel spins. Some spins of a parallel start turned over by themselves, so there is no relaxed parallel state to compare with. The list leaves out further states, from +1.1 up. The atoms that count as magnetic here are half of the N.", "Where a spin is spread over several atoms, as here, the gap in r²SCAN+rVV10 was typically about half of HSE06's in our tests."]}}